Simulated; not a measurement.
{"formula": "Ti8ON7", "space_group": "Fm-3m", "property": "shifts of the vibrations at Γ with pressure", "method": {"name": "harmonic modes at Γ, from force constants by perturbation theory in r²SCAN, in cells with 2% less and more volume, with the shape and atoms relaxed", "program": "The DFT code, with our own scripts for the modes and their slopes", "known_error": "In our only test on a metal, Sb, the slope was nearly twice the measured one, while in 14 insulators without moments, half of 62 measured slopes, all under 10 cm⁻¹ per GPa, were met within 0.4."}, "notes": ["A Grüneisen parameter is −d ln ν/d ln V, and a slope is that times the frequency over the bulk modulus, both at zero pressure and 0 K.", "In our tests, two codes' Grüneisen parameters differed by up to 0.15 for lines above 170 cm⁻¹, and mostly by up to 0.4 for those from 90 to 150, and none under 90 was compared.", "The k-points can move a metal's low modes far: in our tests a denser mesh raised one by half in one metal, and made a large imaginary one real in another."], "caution": "Some of these results are doubtful; see the notes after them.", "structure": {"cell": {"a": 8.483}, "sites": [["Ti", "8c", 0.25, 0.25, 0.25], ["Ti", "24e", 0.2612, 0, 0], ["O", "4a", 0, 0, 0], ["N", "4b", 0.5, 0.5, 0.5], ["N", "24d", 0, 0.25, 0.25]], "relaxed_in": "r²SCAN", "starting_structure": "an ordered model of a disordered alloy, made by putting other elements into a structure from the Materials Project or the Crystallography Open Database and relaxing it with the learned potential PET-OMat"}, "values": {"highest_mode_slope_cm-1_per_GPa": 2.9, "highest_mode_gruneisen_parameter": 1.21, "least_gruneisen_parameter_of_modes_from_50_cm-1": 0.98, "modes": [{"frequency_cm-1": 192, "symmetry": "T2g", "allowed_in": "Raman", "gruneisen_parameter": 3.06, "slope_cm-1_per_GPa": 2.1, "kinetic_energy_and_motion": "Ti 100%"}, {"frequency_cm-1": 205, "symmetry": "T1g", "allowed_in": "neither Raman nor infrared", "gruneisen_parameter": 2.65, "slope_cm-1_per_GPa": 1.9, "kinetic_energy_and_motion": "Ti 100%"}, {"frequency_cm-1": 249, "symmetry": "T1u", "allowed_in": "infrared", "gruneisen_parameter": 1.14, "slope_cm-1_per_GPa": 1.0, "kinetic_energy_and_motion": "Ti 90%"}, {"frequency_cm-1": 254, "symmetry": "T2u", "allowed_in": "neither Raman nor infrared", "gruneisen_parameter": 0.98, "slope_cm-1_per_GPa": 0.9, "kinetic_energy_and_motion": "Ti 92%"}, {"frequency_cm-1": 257, "symmetry": "Eg", "allowed_in": "Raman", "gruneisen_parameter": 1.74, "slope_cm-1_per_GPa": 1.6, "kinetic_energy_and_motion": "Ti 100%"}, {"frequency_cm-1": 293, "symmetry": "T1u", "allowed_in": "infrared", "gruneisen_parameter": 1.75, "slope_cm-1_per_GPa": 1.8, "kinetic_energy_and_motion": "Ti 95%"}, {"frequency_cm-1": 294, "symmetry": "T2g", "allowed_in": "Raman", "gruneisen_parameter": 1.21, "slope_cm-1_per_GPa": 1.2, "kinetic_energy_and_motion": "Ti 100%"}, {"frequency_cm-1": 366, "symmetry": "A1g", "allowed_in": "Raman", "gruneisen_parameter": 1.19, "slope_cm-1_per_GPa": 1.5, "kinetic_energy_and_motion": "Ti 100%"}, {"frequency_cm-1": 397, "symmetry": "T1u", "allowed_in": "infrared", "gruneisen_parameter": 2.32, "slope_cm-1_per_GPa": 3.2, "kinetic_energy_and_motion": "O 89%"}, {"frequency_cm-1": 492, "symmetry": "T2u", "allowed_in": "neither Raman nor infrared", "gruneisen_parameter": 1.94, "slope_cm-1_per_GPa": 3.4, "kinetic_energy_and_motion": "N 96%; stretches Ti–N"}, {"frequency_cm-1": 513, "symmetry": "T1u", "allowed_in": "infrared", "gruneisen_parameter": 2.04, "slope_cm-1_per_GPa": 3.7, "kinetic_energy_and_motion": "N 81%, Ti 16%; stretches Ti–N"}, {"frequency_cm-1": 540, "symmetry": "Eu", "allowed_in": "neither Raman nor infrared", "gruneisen_parameter": 1.69, "slope_cm-1_per_GPa": 3.2, "kinetic_energy_and_motion": "N 100%; stretches Ti–N"}, {"frequency_cm-1": 558, "symmetry": "T1u", "allowed_in": "infrared", "gruneisen_parameter": 1.63, "slope_cm-1_per_GPa": 3.2, "kinetic_energy_and_motion": "N 97%; stretches Ti–N"}, {"frequency_cm-1": 559, "symmetry": "T2u", "allowed_in": "neither Raman nor infrared", "gruneisen_parameter": 1.8, "slope_cm-1_per_GPa": 3.5, "kinetic_energy_and_motion": "N 96%; stretches Ti–N"}, {"frequency_cm-1": 584, "symmetry": "T1u", "allowed_in": "infrared", "gruneisen_parameter": 1.59, "slope_cm-1_per_GPa": 3.3, "kinetic_energy_and_motion": "N 97%; stretches Ti–N"}, {"frequency_cm-1": 599, "symmetry": "A2u", "allowed_in": "neither Raman nor infrared", "gruneisen_parameter": 1.43, "slope_cm-1_per_GPa": 3.0, "kinetic_energy_and_motion": "N 100%; stretches Ti–N"}, {"frequency_cm-1": 667, "symmetry": "T1u", "allowed_in": "infrared", "gruneisen_parameter": 1.21, "slope_cm-1_per_GPa": 2.9, "kinetic_energy_and_motion": "N 89%; stretches Ti–N"}], "bulk_modulus_GPa": 283}, "ground_state": {"method": "r²SCAN", "program": "dft", "energy_above_hull_meV_per_atom": 2, "magnetic_order": "none"}, "notes_on_the_results": {"notes": ["If it's really a metal, free electrons largely hide the infrared lines.", "A separate calculation of its harmonic spectrum, by frozen waves, found no imaginary mode at its own wavevectors."]}, "run_times": {"this_property": ["r²SCAN relaxation in a fixed cell, 3 runs (16 atoms, 9×9×9 k-mesh): from 7 s (3 steps) to 11 s (4 steps) on 16 vCPUs (AMD EPYC), summing to 28 s.", "r²SCAN DFPT Γ-point phonons with their ground state, 3 runs (16 atoms, 9×9×9 k-mesh): 20 to 28 min each on 16 vCPUs (AMD EPYC), summing to 71 min.", "Together these used 19 vCPU-hours."]}}